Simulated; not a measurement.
{"formula": "RbGaCr2O8", "space_group": "C2/m", "property": "point defect", "of": {"defect": "N on O's site", "site": ["O", "4i", 0.2278, 0, 0.5518]}, "method": {"name": "r²SCAN supercell at one k-point, searched from several starting structures in PBEsol, corrected for its size, and set against HSE06's band edges", "program": "VASP 6.6.1, with our DFT code for the band edges and the permittivity, and pydefect 0.10.1 for the correction", "known_error": "Twenty-four acceptors' levels were 0.26 eV from measured ones on average, and mostly too deep; formation energies were 0.5 eV off for Schottky and Frenkel pairs, nearly all in halides, and a like calculation of neutral oxygen vacancies was 0.8 eV off."}, "notes": ["The remaining notes are on the crystal's structure and ground state.", "In a chromate or an alkali metal's vanadate, the gap in r²SCAN can be too wide, as four were by 15 to 23% in our tests."], "caution": "Some of these results are doubtful; see the notes after them.", "values": {"stable_charges": null, "transition_levels": null, "formation_energy_with_fermi_level_at_valence_band_top_eV": null, "formation_energy_with_fermi_level_in_mid_gap_eV": null}, "structure": {"cell": {"a": 8.59, "b": 5.442, "c": 8.035, "beta": 95.94}, "sites": [["Rb", "2a", 0, 0, 0], ["Ga", "2c", 0, 0, 0.5], ["Cr", "4i", 0.3771, 0, 0.695], ["O", "4i", 0.2278, 0, 0.5518], ["O", "4i", 0.3231, 0, 0.8794], ["O", "8j", 0.0159, 0.2491, 0.327]], "relaxed_in": "r²SCAN", "starting_structure": "a calculated one from the Materials Cloud three-dimensional crystals database, as copied in the data set Massive Atomic Diversity"}, "ground_state": {"method": "r²SCAN", "program": "our DFT code", "energy_above_hull_meV_per_atom": 0, "magnetic_order": "none"}, "notes_on_the_results": {"notes": ["Charges from +3 to −1 were calculated, in a supercell of 48 atoms whose images lie 9.7 Å apart. There, at one mean-value k-point, away from Γ, VASP relaxed 20 defect structures with PBEsol, and then, with r²SCAN, the best at each charge that the defect held. A relaxation stops, often at its first step in the second functional, once it is predicted to gain under 4 meV more in the first or 8 meV in the second, and that gain is counted. One that runs out of steps may have up to 50 meV left. The size correction (after Kumagai and Oba) uses a static permittivity of 5.4 to 9.1 by axis. Of three sites it is on the one that is lowest at a charge of −1, by 0.25 and 0.30 eV in PBEsol. Its other charges were started only there, and on another site its levels may differ.", "The band edges are HSE06's, by our DFT code, 3.8 eV apart. Aligned by the mean electrostatic potential, HSE06's valence-band top lies 0.67 eV below r²SCAN's, and its conduction-band bottom 0.44 eV above r²SCAN's, whose gap is 2.65 eV with the supercell's settings. Unless it is said below, a deep level stays put while those edges move, so its depth changes by that edge's shift.", "The defect's levels aren't settled, since at a charge of +2 the whole cell rearranged. Started from the same rearrangement, the perfect supercell gains nothing that matters in PBEsol, so the rearrangement is the defect's own, and reaches too far for this cell.", "The study goes on without counting those runs of the defect, so none of the numbers below is settled. As the Fermi level rises through the gap, the defect's charge goes from +3 to +2, then 0, then −1. (+3/+2) lies 1.34 eV above the valence-band top and 2.43 eV below the conduction-band bottom. (+2/0) isn't settled: it comes out 1.38 eV above the valence-band top and 2.38 eV below the conduction-band bottom, but would move towards the trapped hole's level by as much as that one is too deep, divided by its change of charge. The crossing (+2/−1) doesn't depend on that, and lies 1.66 eV above the valence-band top. (0/−1) lies 2.22 eV above the valence-band top and 1.54 eV below the conduction-band bottom: its hole traps itself on and around one N (one with 1 Cr and 1 Ga neighbours). That comes from the closed shell's own orbital, counted from the band edge, which avoids the self-interaction that spreads such a carrier. This level moves with that edge, so HSE06's shift is no part of its depth. A missing state could only deepen the acceptor level.", "At a charge of −1, it has 1 Cr at 1.61 Å and 1 Ga at 1.92 Å, where O had 1 Cr at 1.63 Å and 1 Ga at 1.96 Å. At a charge of +2, with one unpaired electron and 78% of the atoms' spin on one Cr, it has 2 O at 1.34 to 1.46 Å and 1 Ga at 2.16 Å, where O had 1 Cr at 1.63 Å and 1 Ga at 1.96 Å (of which 1 Cr is now 1.94 Å away), and lies 0.8 Å off the site, and one O atom has moved 1.5 Å towards the defect's site. At a charge of +3, it has 2 O at 1.33 to 1.44 Å, where O had 1 Cr at 1.63 Å and 1 Ga at 1.96 Å (of which 1 Ga is now 2.30 Å away and 1 Cr is now 2.00 Å away), and lies 0.9 Å off the site, and one O atom has moved 1.5 Å towards the defect's site. At a charge of 0 the defect has the trapped hole. 42% of its orbital is on one N, with 33% on one O and 7% on one Cr nearby. The N's bond to Cr, of 1.61 Å, lengthens by 0.02 Å, and its bond to Ga, of 1.92 Å, lengthens by 0.08 Å. The angle between those two bonds opens from 148° to 162°.", "Formation energy, not settled: 4.83 eV with the Fermi level in mid-gap (0.73 eV at the valence-band top and 3.29 eV at the conduction-band bottom), with chemical potentials, counted from the elements at 0 K, of −1.03 eV for N and −0.57 eV for O, in equilibrium with N₂ gas at 1000 K and 1 bar, solid Ga₂O₃ from the Materials Project, solid Rb₂Cr₂O₇ from the Materials Project and solid RbCr₃O₈ from the Materials Project. By these energies the crystal can't form from O₂ at 1000 K and 1 bar (−1.10 eV for O), so the growth that needs the least of that gas is taken, whether or not it is the best.", "At a charge of 0 the defect can capture an electron from the conduction-band bottom, which frees 1.54 eV. Its luminescence isn't settled, since its levels aren't, so these numbers are only for information. The atoms then move, by 2.8 amu^½ Å in mass-weighted distance, and give 0.77 eV to phonons, so the emission peaks at 0.77 eV. Of that relaxation, 0.34 eV is the correction for the cell's size, mostly for the ions' polarisation beyond it. The motion and its forces are only those within the cell. By the forces that set off that motion, the phonons' mean energy is 67 meV, and so the Huang–Rhys factor is 12. That makes the band 0.54 eV wide at half its height in the cold, and 0.58 eV at 300 K. The two states' parabolas cross 0.19 eV up, which is the classical barrier to capture without light. Any error in HSE06's gap passes into these energies.", "At a charge of +2 at least one starting structure didn't settle, or rearranged the whole cell, and is left out.", "These further numbers aren't settled. Another state at a charge of +2 isn't counted, since the whole cell rearranged. If it is counted, then by r²SCAN's own states, at +3, +2, +1, 0 and −1, without the trapped one, (+3/+2) lies 0.82 eV above the valence-band top, and (+2/0) lies 1.72 eV above the valence-band top.", "No charge more positive than +3 was calculated, though it may reach one, so a level may be missing, and the formation energy too high. Only the nearest neighbours are listed, so longer bonds may be left out."]}, "run_times": {"this_property": ["Our DFT code, r²SCAN single point (12 atoms, 48 k-points): 9 s on 4 vCPUs (Intel Xeon).", "Our DFT code, HSE06 single point with band energies (12 atoms, 63 k-points, bands at 5 k-points): 86 s on 16 vCPUs (AMD EPYC).", "Our DFT code, r²SCAN single point with band energies (12 atoms, 108 k-points, bands at 4 k-points): 12 s on 4 vCPUs (Intel Xeon).", "Our DFT code, r²SCAN DFPT Γ-point phonons, permittivity and Born charges with their ground state (12 atoms, 96 k-points, further k-points of its own for the field's response): 29 s on 16 vCPUs (AMD EPYC).", "pydefect, finite-size charge corrections, 29 runs: 1 to 3 s each on 4 vCPUs (AMD EPYC), summing to 65 s.", "Its runs, timed or not, include those on the perfect crystal, and any on an element, but not those behind its hull of competing phases."]}}